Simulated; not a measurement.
{"formula": "C2H30MgO18S2", "space_group": "R-3", "property": "spin–orbit splittings at the band edges", "method": {"name": "r²SCAN with spin–orbit coupling", "program": "dft", "known_error": "In our tests on 11 semiconductors with no atom heavier than tellurium, r²SCAN's split-off energies were typically 5% under the measured ones (in Carrier and Wei, arXiv:cond-mat/0403409), while its gaps are usually too narrow, and its spin splittings have had only one test against measurement (Sakano et al., arXiv:1205.3005)."}, "notes": ["The bands, and so the gap, were made self-consistent with spin–orbit coupling, with no atom moved.", "The crystal has an inversion, which with time reversal keeps every level twofold, so no band's spins are split.", "Coordinates of k are in the reciprocal axes of the conventional cell.", "The remaining notes are on the crystal's structure and ground state.", "In a crystal of molecules, the gap in r²SCAN+rVV10 was typically 35 to 45% narrower than by G₀W₀ in our tests."], "values": {"r²SCAN_gap_without_the_coupling_eV": 6.05, "r²SCAN_gap_with_the_coupling_eV": 6.05, "valence_top_at": "zone-boundary point k = (0, 0, 1.5)", "conduction_bottom_at": "Γ", "valence_spin_splitting_meV": 0, "valence_spin_splitting_coefficient_α_eV_Å": 0, "conduction_spin_splitting_meV": 0, "conduction_spin_splitting_coefficient_α_eV_Å": 0}, "structure": {"cell": {"a": 8.964, "c": 21.303}, "sites": [["Mg", "3a", 0, 0, 0], ["H", "18f", 0.0075, 0.1193, 0.394], ["H", "18f", 0.0326, 0.8113, 0.0953], ["H", "18f", 0.0451, 0.5867, 0.1662], ["H", "18f", 0.0242, 0.4848, 0.6135], ["H", "18f", 0.0775, 0.5827, 0.8716], ["C", "6c", 0, 0, 0.3784], ["O", "18f", 0.0085, 0.5402, 0.8332], ["O", "18f", 0.0067, 0.1601, 0.7243], ["O", "18f", 0.0205, 0.1985, 0.9458], ["S", "6c", 0, 0, 0.2957]], "relaxed_in": "r²SCAN+rVV10", "starting_structure": "a measured one from the Crystallography Open Database"}, "ground_state": {"method": "r²SCAN+rVV10", "program": "dft", "energy_above_hull_meV_per_atom": 37, "magnetic_order": "none"}, "notes_on_the_results": {"notes": ["Without the coupling, neither edge is a threefold level that lies clear of the other bands, so no split-off energy is given.", "The remaining notes are on the crystal's structure and ground state.", "Its volume ends 6% smaller than in the measured structure from which it began. The calculation leaves out thermal and zero-point expansion."]}, "run_times": {"this_property": ["r²SCAN single point, 2 runs (53 atoms): 5 s (3×3×3 k-mesh) and 11 s (98 k-points) on 16 vCPUs (AMD EPYC).", "r²SCAN single point with band energies, 2 runs (53 atoms, 3×3×3 k-mesh): 11 s (bands at 13 k-points) and 13 s (bands at 43 k-points) on 16 vCPUs (AMD EPYC).", "r²SCAN+SOC single point with band energies (53 atoms, 3×3×3 k-mesh, with a search for the band edges over many further k-points): 13 s on 16 vCPUs (AMD EPYC).", "Together these used 14 vCPU-minutes."]}}